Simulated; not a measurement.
{"formula": "Pd6GeSb2", "space_group": "P-62m", "property": "Bader charges", "method": {"name": "r²SCAN, with Bader's analysis of the density", "program": "our DFT code", "known_error": "In our tests on over 100 crystals, our DFT code's and VASP's mean charges of an element differed by 0.01 e in the median, and by about 0.3 e at most, in perchlorates, where our DFT code's match a calculation with all the electrons."}, "notes": ["Sites are numbered by element in the order of the structure's list, and are given only where an element's atoms differ by 0.05 e or more.", "A Bader charge is not an oxidation state: in a salt it's usually smaller, and in an alloy it also counts how the atoms share the space.", "Our own script averages the atoms' charges, and gives any maximum of the density on a bond between two like atoms of a non-metal or metalloid to those atoms.", "Electrons between the atoms, as in an electride, count as an atom's unless the density has a maximum there.", "The values leave out spin–orbit coupling."], "values": {"mean_charges_e": {"Pd": -0.23, "Ge": 0.46, "Sb": 0.46}, "charges_of_unlike_sites_e": {"Pd1": -0.2, "Pd2": -0.26}, "mean_basin_volumes_Å3": {"Pd": 16.9, "Ge": 12.5, "Sb": 18.3}}, "structure": {"cell": {"a": 6.996, "c": 3.554}, "sites": [["Pd", "3f", 0.3825, 0, 0], ["Pd", "3g", 0.7453, 0, 0.5], ["Ge", "1a", 0, 0, 0], ["Sb", "2d", "1/3", "2/3", 0.5]], "relaxed_in": "r²SCAN", "starting_structure": "a calculated one from the Alexandria database"}, "ground_state": {"method": "r²SCAN", "program": "our DFT code", "energy_above_hull_meV_per_atom": 8, "magnetic_order": "none"}, "run_times": {"this_property": ["Our DFT code, r²SCAN single point with Bader charges (9 atoms, 686 k-points): 35 s on 4 vCPUs (AMD EPYC)."]}}